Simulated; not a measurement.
{"formula": "Lu5Rh4Ge10", "space_group": "P4/mbm", "property": "Bader charges", "method": {"name": "r²SCAN, with Bader's analysis of the density", "program": "our DFT code", "known_error": "In our tests on over 100 crystals, our DFT code's and VASP's mean charges of an element differed by 0.01 e in the median, and by about 0.3 e at most, in perchlorates, where our DFT code's match a calculation with all the electrons."}, "notes": ["Sites are numbered by element in the order of the structure's list, and are given only where an element's atoms differ by 0.05 e or more.", "A Bader charge is not an oxidation state: in a salt it's usually smaller, and in an alloy it also counts how the atoms share the space.", "Our own script averages the atoms' charges, and gives any maximum of the density on a bond between two like atoms of a non-metal or metalloid to those atoms.", "Electrons between the atoms, as in an electride, count as an atom's unless the density has a maximum there."], "values": {"mean_charges_e": {"Lu": 1.68, "Rh": -1.05, "Ge": -0.42}, "charges_of_unlike_sites_e": {"Lu1": 1.66, "Lu2": 1.73, "Lu3": 1.63, "Ge1": -0.85, "Ge2": -0.41, "Ge3": -0.21}, "mean_basin_volumes_Å3": {"Lu": 15.0, "Rh": 19.8, "Ge": 19.5}}, "structure": {"cell": {"a": 12.869, "c": 4.216}, "sites": [["Lu", "2a", 0, 0, 0], ["Lu", "4h", 0.1132, 0.6132, 0.5], ["Lu", "4h", 0.3265, 0.8265, 0.5], ["Rh", "8i", 0.0204, 0.2455, 0], ["Ge", "4g", 0.4332, 0.9332, 0], ["Ge", "8i", 0.163, 0.7993, 0], ["Ge", "8j", 0.0064, 0.1557, 0.5]], "relaxed_in": "r²SCAN", "starting_structure": "a calculated one from the Materials Project"}, "ground_state": {"method": "r²SCAN", "program": "our DFT code", "energy_above_hull_meV_per_atom": 0, "magnetic_order": "none"}, "run_times": {"this_property": ["Our DFT code, r²SCAN single point with Bader charges (38 atoms, 126 k-points): 89 s on 16 vCPUs (Intel Xeon)."]}}